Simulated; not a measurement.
{"subject": "A step of wet etching: the Si–N bond of Si(OH)₃–NHBH₂, attacked in water by water, helped by H₃PO₄, with 3 further water molecules", "context": "The cluster is a free molecule that stands for one site of SiBN, with no lattice to hold it. The etchant is met in hot phosphoric acid. Clusters and etchants are crossed systematically, so this needn't be a workable etch, and one step's rate isn't a film's etch rate.", "cluster_smiles": "B[NH:2][Si:1](O)(O)O", "etchant_smiles": "[OH2:3].OP(O)(O)=O", "numbered_atoms": "1 is the centre, 2 leaves it, and 3 or an atom like it attacks. Protons on N, O, S and halogens are free to move, so the names are of the starting forms.", "total_charge": 0, "method": {"search": "A learned potential (OrbMol-v2), with a correction for the solvent that we fitted to DFT, searched at random for the complexes, intermediates and saddles, with protons passing directly or by way of the other molecules. It kept only paths on which the named etchant breaks the named bond, though a water may bind the centre too, and which leave the cluster's other bonds whole. So an attack by another of the molecules, on another bond or on a capping group may be faster. Most of that search ran on a quicker network that we taught to copy the potential, which then refined the lowest. All structures are closed shells, so no path by way of radicals, or of the solid's own electrons and holes, was searched.", "structures_and_vibrations": "B3LYP-D4 in PySCF, in a C-PCM continuum of water with SMD's radii (but at least 2 Å for metals), then converged the lowest candidates, followed each saddle downhill to both its ends by relaxations in short steps, and gave the vibrations, by differences of its forces. Its basis is def2-SVP on H to F, and def2-TZVP on heavier atoms without the main groups' f functions, with diffuse functions on N, chalcogens and halogens. Every structure, vibration and energy here is from DFT or beyond. ", "energies": "Final energies are single points by PySCF, in the def2-TZVPD basis with density fitting, in SMD's continuum of water at 25 °C, with SMD18's radii for Br and I and at least 2 Å for each metal. Elements past Kr have def2's scalar-relativistic core potentials, and there is no other relativity, no spin–orbit coupling and no counterpoise correction. The second continuum is C-PCM, with 1.2 times the van der Waals radii (1.32 Å for H, and at least 2.4 Å for metals) and no surface tensions. The values in a vacuum are on the same structures. There most ions with two or more negative charges don't bind their last electrons, which only the basis holds in. CCSD(T) is a composite estimate of its basis limit in a vacuum, with ωB97M-V's solvation energy added: Hartree–Fock in quadruple zeta, MP2's correlation extrapolated from triple and quadruple zeta (both by PySCF), and Psi4's DLPNO-CCSD(T) less its local MP2 in triple zeta, with its normal cut-offs, but for a tight one on pairs and looser ones on triples. The bases are jun-cc-pV(n+d)Z for H, B to F and Al to Cl, cc-pwCVnZ for the d block, and aug-cc-pwCVnZ less its highest diffuse shell for the heavier p block, with core potentials from Cu on. The d block's outer cores and the heavier p block's d shells are correlated, and other cores are frozen. On 14 small reactions of ours, the local approximation was 0.014 eV (0.6% of their mean size) from canonical CCSD(T) on average, and at most 0.04 eV (3%), and bound every complex a little too weakly.", "charges_and_bond_orders": "Charges, Wiberg's bond orders (both in intrinsic atomic orbitals) and frontier levels are ωB97M-V's in SMD. Atoms are numbered by their lines in that point's own structure, and angles are in degrees.", "free_energies": "A free energy adds to each method's energy the zero-point and thermal terms of a rigid rotor and harmonic oscillator, with Grimme's free-rotor entropy for soft modes, at 1 mol/L. Each state is the lowest arrangement that was found for it, with no symmetry number or entropy of conformers, so values are for one bond. Changes of conformer and of hydrogen bonds, the moves of protons away from an intermediate's centre or within the reactants' and products' complexes, and a metal's uptake of water are all taken to be fast.", "barriers_and_rates": "The barrier is the largest rise in free energy along the path, from the separate reactants, their complex, or any intermediate that is reached before that rise's top. B3LYP-D4, with estimated thermal terms, judges which minima off the path are so reached. But where such a minimum seemed deep enough to raise the barrier, and its way in lay within about 30 kJ/mol of that top, ωB97M-V at 25 °C settles it for all methods. Every method's barrier is along the path that is lowest by ωB97M-V, which needn't be its own lowest. Rates are Eyring's, with no tunnelling or recrossing. The continuum is that of pure water at 25 °C at every temperature, which is a rough stand-in for a hot or concentrated bath, and its own entropy is counted in the energy. Bringing molecules together costs a gas's entropy here, so a barrier from the separate reactants probably grows too fast with temperature, by roughly 15 kJ/mol in 100 K, and these rates give no reliable activation energy."}, "known_errors": "These calculations missed their check against measurements, in every method. On 31 measured rates of molecules in water, ωB97M-V's barriers are 13 kJ/mol (17%) off on average, which is over a hundredfold in rate. It orders 49 of 53 clearly different pairs of molecules' rates rightly, but its differences are about as far off as the measured ones are large. Against 19 etch rates of Si, Ge and their compounds, each taken as one site's barrier, it's 27 kJ/mol (30%) off, and orders only 16 of 21 clear pairs rightly, so it doesn't predict selectivities. Its 22 activation energies are 30 kJ/mol (51%) too low on average. No molecule tested an oxidation, fluoride's attack on Si, or any bond of Si or Ge but Si–O, and nothing tested HfO₂, ZrO₂, a low-k film or any III–V compound but AlN. For Si–N bonds, ωB97M-V's barriers are 38 kJ/mol (40%) too low on average against six etch rates of silicon nitride, and they wrongly make it faster than silica in dilute HF. Water's own path also runs in such a bath, so a barrier above water's doesn't mean that this etchant slows the step. In our own tests, three new searches in place of the one, with an earlier and less thorough way of following them up, moved 102 barriers by 4 kJ/mol (6%) on average, 13 of them by over 10, and by at most 26. Converging and vibrating the structures again in a triple-zeta basis on every atom moved 21 smaller cases' barriers by 1.2 kJ/mol (1.4%) on average, and by at most 4. The forces leave out the grid's response. Adding it, on a finer grid, moved 34 structures' free energies by 0.3 kJ/mol on average (0.4% of a typical barrier), and by at most 3.", "separate_reactants": {"about": "The zero of every level is the cluster alone at 1 mol/L, and the etchant together with its waters at 1 mol/L, each in the continuum.", "cluster": {"centre": "Si3", "centre's_charge": 1.93, "centre's_neighbours": [{"atoms": "Si3–N2", "group": "NH(B), which leaves", "length_ang": 1.727, "bond_order": 0.69, "charge": -0.98, "hydrogen_bonds_accepted": 0}, {"atoms": "Si3–O4", "group": "OH", "length_ang": 1.638, "bond_order": 0.76, "charge": -0.91, "hydrogen_bonds_accepted": 0, "angle_from_the_leaving_atom": 103}, {"atoms": "Si3–O5", "group": "OH", "length_ang": 1.637, "bond_order": 0.75, "charge": -0.91, "hydrogen_bonds_accepted": 0, "angle_from_the_leaving_atom": 113}, {"atoms": "Si3–O6", "group": "OH", "length_ang": 1.637, "bond_order": 0.75, "charge": -0.91, "hydrogen_bonds_accepted": 0, "angle_from_the_leaving_atom": 114}], "highest_filled_eV": -10.914, "lowest_empty_eV": 0.656}, "etchant_with_its_waters": {"molecules": "H₃PO₄ + 4 H₂O", "highest_filled_eV": -11.133}}, "mechanism": "direct: no adduct of the new group was found to lie on the path", "lowest_path_found": [{"point": "the reactants' complex", "molecules": "BSiH₆NO₃ + H₃PO₄ + 4 H₂O", "free_energy_at_25_C_kJ_per_mol": {"ωB97M-V": 16.2, "PBE0-D3(BJ)": 9.1, "r²SCAN-D4": 8.7, "LC-ωPBE-D3(BJ)": 16.4, "ωB97M-V in C-PCM": 16.4}, "energy_without_thermal_terms_by_ωB97M-V_kJ_per_mol": -47.5, "centre": "Si3", "centre's_charge": 1.91, "centre's_neighbours": [{"atoms": "Si3–N2", "group": "NH(B), which leaves", "length_ang": 1.727, "bond_order": 0.71, "charge": -0.97, "hydrogen_bonds_accepted": 0}, {"atoms": "Si3–O4", "group": "OH", "length_ang": 1.628, "bond_order": 0.79, "charge": -0.93, "hydrogen_bonds_accepted": 0, "angle_from_the_leaving_atom": 106}, {"atoms": "Si3–O5", "group": "OH", "length_ang": 1.631, "bond_order": 0.78, "charge": -0.94, "hydrogen_bonds_accepted": 0, "angle_from_the_leaving_atom": 109}, {"atoms": "Si3–O6", "group": "OH", "length_ang": 1.659, "bond_order": 0.7, "charge": -0.89, "hydrogen_bonds_accepted": 1, "angle_from_the_leaving_atom": 113}], "imaginary_modes_counted_as_real_per_cm": ["20i"]}, {"point": "saddle 1", "what": "Between the two ends of its descents, Si3–O14 forms and Si3–N2 breaks.", "unstable_mode_per_cm": "123i", "that_mode_mostly_changes": ["Si3–O14"], "free_energy_at_25_C_kJ_per_mol": {"ωB97M-V": 93.0, "PBE0-D3(BJ)": 96.9, "r²SCAN-D4": 91.7, "LC-ωPBE-D3(BJ)": 95.7, "ωB97M-V in C-PCM": 94.1}, "energy_without_thermal_terms_by_ωB97M-V_kJ_per_mol": 26.7, "centre": "Si3", "centre's_charge": 1.9, "centre's_neighbours": [{"atoms": "Si3–N2", "group": "NH₂(B), which leaves", "length_ang": 1.913, "bond_order": 0.43, "charge": -0.85, "hydrogen_bonds_accepted": 0}, {"atoms": "Si3–O4", "group": "OH", "length_ang": 1.617, "bond_order": 0.79, "charge": -0.92, "hydrogen_bonds_accepted": 0, "angle_from_the_leaving_atom": 98}, {"atoms": "Si3–O5", "group": "OH", "length_ang": 1.634, "bond_order": 0.77, "charge": -0.88, "hydrogen_bonds_accepted": 0, "angle_from_the_leaving_atom": 93}, {"atoms": "Si3–O6", "group": "OH", "length_ang": 1.617, "bond_order": 0.8, "charge": -0.92, "hydrogen_bonds_accepted": 0, "angle_from_the_leaving_atom": 97}, {"atoms": "Si3–O14", "group": "OH₂", "length_ang": 2.403, "bond_order": 0.19, "charge": -0.77, "hydrogen_bonds_accepted": 0, "angle_from_the_leaving_atom": 173}]}, {"point": "the products' complex", "molecules": "SiH₄O₄ + H₃PO₄ + BH₄N + 3 H₂O", "free_energy_at_25_C_kJ_per_mol": {"ωB97M-V": -16.0, "PBE0-D3(BJ)": -18.8, "r²SCAN-D4": -22.9, "LC-ωPBE-D3(BJ)": -15.3, "ωB97M-V in C-PCM": -11.8}, "energy_without_thermal_terms_by_ωB97M-V_kJ_per_mol": -77.8, "centre": "Si3", "centre's_charge": 1.95, "centre's_neighbours": [{"atoms": "Si3–N2", "group": "NH₂(B), which leaves", "length_ang": 4.012, "bond_order": 0, "charge": -0.77, "hydrogen_bonds_accepted": 0}, {"atoms": "Si3–O4", "group": "OH", "length_ang": 1.629, "bond_order": 0.77, "charge": -0.9, "hydrogen_bonds_accepted": 0}, {"atoms": "Si3–O5", "group": "OH", "length_ang": 1.647, "bond_order": 0.72, "charge": -0.89, "hydrogen_bonds_accepted": 1}, {"atoms": "Si3–O6", "group": "OH", "length_ang": 1.628, "bond_order": 0.77, "charge": -0.92, "hydrogen_bonds_accepted": 0}, {"atoms": "Si3–O7", "group": "OH", "length_ang": 1.637, "bond_order": 0.72, "charge": -0.88, "hydrogen_bonds_accepted": 1}]}], "barrier": {"at_25_C_kJ_per_mol": {"ωB97M-V": 93.0, "PBE0-D3(BJ)": 96.9, "r²SCAN-D4": 91.7, "LC-ωPBE-D3(BJ)": 95.7, "ωB97M-V in C-PCM": 94.1}, "range_over_the_methods_kJ_per_mol": 5.2, "that_range_as_percent_of_ωB97M-V's_barrier": 6, "by_ωB97M-V_it_runs": "from the separate reactants to saddle 1", "its_parts_by_ωB97M-V_kJ_per_mol": {"energy_in_a_vacuum": -29.8, "the_continuum": 56.5, "zero_point_energy": 12.0, "thermal_enthalpy": -0.1, "minus_T_times_entropy": 54.4}, "the_same_rise_by_the_structures'_B3LYP-D4_kJ_per_mol": 95.5}, "rates": [{"celsius": 25, "barrier_by_ωB97M-V_kJ_per_mol": 93.0, "log10_of_the_rate_per_second_with_1_mol_per_L_of_etchant": {"ωB97M-V": -3.5, "PBE0-D3(BJ)": -4.2, "r²SCAN-D4": -3.3, "LC-ωPBE-D3(BJ)": -4.0, "ωB97M-V in C-PCM": -3.7}, "log10_of_the_dilute_rate_constant_from_the_separate_reactants_by_ωB97M-V_L_per_mol_s": -3.5}, {"celsius": 80, "barrier_by_ωB97M-V_kJ_per_mol": 103.5, "log10_of_the_rate_per_second_with_1_mol_per_L_of_etchant": {"ωB97M-V": -2.4, "PBE0-D3(BJ)": -3.0, "r²SCAN-D4": -2.2, "LC-ωPBE-D3(BJ)": -2.8, "ωB97M-V in C-PCM": -2.6}}, {"celsius": 160, "barrier_by_ωB97M-V_kJ_per_mol": 118.7, "log10_of_the_rate_per_second_with_1_mol_per_L_of_etchant": {"ωB97M-V": -1.4, "PBE0-D3(BJ)": -1.8, "r²SCAN-D4": -1.2, "LC-ωPBE-D3(BJ)": -1.7, "ωB97M-V in C-PCM": -1.5}}], "net_reaction": {"about": "That bond's reaction with the neutral reagent, between separate molecules in the continuum with no explicit water, each at 1 mol/L but for water, which is pure. Against eight measured equilibria, ωB97M-V's net reactions are 28 kJ/mol (109%) too favourable for the four in which HF replaces a borate's OH, and 6 (47%) off on average for the rest.", "smiles": "BN[Si](O)(O)O + O >> BN + O[Si](O)(O)O", "free_energy_at_25_C_kJ_per_mol": {"ωB97M-V": -57.4, "PBE0-D3(BJ)": -55.7, "r²SCAN-D4": -60.5, "LC-ωPBE-D3(BJ)": -55.7, "CCSD(T)": -55.9, "ωB97M-V in C-PCM": -61.4}, "energy_without_thermal_terms_by_ωB97M-V_kJ_per_mol": -45.7}, "other_saddles_or_held_points": {"about": "These are the structures' own B3LYP-D4 energies, with no thermal terms, above the reactants' complex. None is on the paths above.", "list": [{"between": ["the reactants' complex", "an adduct"], "is_a_saddle": true, "energy_kJ_per_mol": 55.0, "changing_bonds_ang": ["Si–O 2.25"]}, {"between": ["the reactants' complex", "an adduct"], "is_a_saddle": true, "energy_kJ_per_mol": 55.2, "changing_bonds_ang": ["Si–O 2.27"]}, {"between": ["the products' complex", "a side reaction's product"], "is_a_saddle": true, "energy_kJ_per_mol": 81.9, "changing_bonds_ang": ["B–O 2.86", "N–Si 2.25", "O–H 1.52", "O–H 1.03"]}, {"between": ["the reactants' complex", "a side reaction's product"], "is_a_saddle": true, "energy_kJ_per_mol": 86.5, "changing_bonds_ang": ["B–O 2.70", "Si–O 2.41"]}, {"between": ["the products' complex", "an adduct"], "is_a_saddle": true, "energy_kJ_per_mol": 100.8, "changing_bonds_ang": ["N–Si 2.02", "O–H 1.23", "O–H 1.20", "O–H 1.02", "O–H 1.56"]}, {"between": ["an adduct", "an adduct"], "is_a_saddle": true, "energy_kJ_per_mol": 108.2, "changing_bonds_ang": ["N–H 1.27", "O–H 1.25"]}]}, "starts_in_the_search": 7506, "series": ["Si(OH)₃ bound to N, in which what changes is the group that leaves", "Si(OH)₃–NHBH₂ with each etchant"], "structures_ang": {"the separate cluster": ["B -0.529 1.111 1.648", "N 0.400 0.400 0.871", "Si 0.089 -0.394 -0.631", "O 1.532 -1.084 -0.985", "O -1.148 -1.463 -0.547", "O -0.454 0.610 -1.805", "H -0.183 1.625 2.686", "H -1.674 1.200 1.268", "H 1.357 0.346 1.222", "H 1.635 -1.573 -1.815", "H -1.106 -2.162 0.122", "H 0.081 1.384 -2.036"], "the reactants' complex": ["B 1.922 -2.338 -3.077", "N 1.182 -2.740 -1.954", "Si 0.226 -1.749 -0.911", "O -0.696 -2.779 -0.051", "O -0.607 -0.684 -1.822", "O 1.134 -0.889 0.178", "O 2.760 0.960 -0.917", "O -2.349 2.160 1.536", "P -0.950 1.886 0.902", "O -0.942 1.648 -0.569", "O -0.153 3.154 1.349", "O -0.374 0.637 1.695", "O 2.266 3.285 0.498", "O -2.183 -1.561 1.894", "O -4.059 0.285 1.095", "H 2.585 -3.146 -3.683", "H 1.891 -1.182 -3.429", "H 1.257 -3.722 -1.683", "H -1.266 -2.412 0.671", "H -0.779 0.201 -1.400", "H 1.783 -0.240 -0.209", "H 2.500 1.077 -1.846", "H 3.697 0.708 -0.950", "H -3.062 1.444 1.362", "H 0.268 0.064 1.167", "H 0.817 3.204 1.016", "H 2.482 2.461 -0.002", "H 2.898 3.310 1.234", "H -2.306 -2.048 2.724", "H -1.569 -0.827 2.104", "H -3.539 -0.496 1.402", "H -4.836 0.327 1.673"], "saddle 1": ["B 2.538 1.731 2.571", "N 1.137 1.363 2.302", "Si 0.967 -0.205 1.219", "O 1.423 0.447 -0.188", "O 2.091 -1.025 2.075", "O -0.601 -0.469 1.511", "O 1.128 -1.927 -2.685", "O -2.776 0.045 -2.940", "P -1.788 0.344 -1.720", "O -0.354 0.323 -2.162", "O -2.061 1.878 -1.302", "O -2.217 -0.571 -0.610", "O -1.645 -3.236 -0.324", "O 0.924 -2.298 0.041", "O -0.295 3.138 0.635", "H 2.996 1.521 3.658", "H 3.169 2.215 1.673", "H 0.629 2.079 1.725", "H 0.802 0.406 -0.966", "H 2.260 -1.927 1.754", "H -1.236 -0.556 0.748", "H 1.975 -1.621 -3.043", "H 0.570 -1.117 -2.621", "H -2.575 0.544 -3.752", "H 0.600 1.206 3.162", "H -2.959 2.048 -0.967", "H -1.959 -2.315 -0.482", "H -2.141 -3.542 0.450", "H 0.026 -2.709 0.033", "H 1.133 -2.186 -0.918", "H -0.879 2.689 -0.009", "H -0.883 3.728 1.131"], "the products' complex": ["B 3.865 1.267 -0.901", "N 3.064 0.922 -1.980", "Si -0.137 1.925 0.220", "O 0.817 3.198 -0.135", "O -0.030 1.489 1.805", "O -1.620 2.427 -0.223", "O 0.219 0.556 -0.604", "O -3.117 0.008 -0.001", "P -2.978 -1.042 -1.170", "O -2.724 -2.449 -0.512", "O -1.682 -0.642 -1.980", "O -4.158 -1.081 -2.057", "O 1.595 -1.459 0.441", "O -2.008 -0.505 2.231", "O -0.732 -2.701 1.171", "H 3.359 1.435 0.185", "H 5.058 1.399 -1.055", "H 2.057 0.794 -1.904", "H 1.772 3.122 0.013", "H -0.021 2.180 2.486", "H -2.323 1.746 -0.209", "H -0.940 -0.211 -1.460", "H 0.774 -0.161 -0.185", "H -2.703 -0.233 0.922", "H -1.923 -2.550 0.095", "H 3.426 0.769 -2.918", "H 2.173 -1.222 1.185", "H 2.181 -1.868 -0.217", "H -1.531 -1.345 2.036", "H -1.301 0.174 2.276", "H -0.589 -3.583 1.546", "H 0.155 -2.359 0.901"]}, "run_times": ["search by a learned potential (OrbMol-v2) plus a model of solvation (32 atoms): 955 s on 32 vCPUs (AMD EPYC).", "convergence of saddles, with the descents to their ends, by B3LYP-D4 in C-PCM water, in PySCF, 11 runs (32 atoms): 147 to 2,989 s each on 16 vCPUs (AMD EPYC, Intel Xeon).", "relaxation of the lowest candidates by B3LYP-D4 in C-PCM water, in PySCF, 3 runs (32 atoms): 503 to 780 s each on 16 vCPUs (AMD EPYC, Intel Xeon).", "vibrations by B3LYP-D4 in C-PCM water, in PySCF, 4 runs (32 atoms): 943 to 1,240 s each on 32 vCPUs (AMD EPYC, Intel Xeon).", "def2-TZVPD single points in PySCF, in four functionals in SMD water, and in ωB97M-V also in C-PCM and a vacuum, 6 runs (32 atoms): 963 to 1,295 s each on 8 vCPUs (AMD EPYC, Intel Xeon).", "search by a learned potential (OrbMol-v2) plus a model of solvation, 3 runs (12 to 20 atoms): 90 to 636 s each on 16 vCPUs (AMD EPYC, Intel Xeon).", "relaxation of the lowest candidates by B3LYP-D4 in C-PCM water, in PySCF, 4 runs (3 to 12 atoms): 17 to 150 s each on 4 vCPUs (AMD EPYC).", "vibrations by B3LYP-D4 in C-PCM water, in PySCF, 4 runs (3 to 12 atoms): 7 to 208 s each on 4 vCPUs (AMD EPYC).", "relaxation of the lowest candidates by B3LYP-D4 in C-PCM water, in PySCF, 2 runs (20 atoms): 146 to 182 s each on 8 vCPUs (AMD EPYC).", "vibrations by B3LYP-D4 in C-PCM water, in PySCF, 2 runs (20 atoms): 343 to 352 s each on 16 vCPUs (AMD EPYC, Intel Xeon).", "def2-TZVPD single points in PySCF, in four functionals in SMD water, and in ωB97M-V also in C-PCM and a vacuum, 6 runs (3 to 20 atoms): 18 to 464 s each on 4 vCPUs (AMD EPYC, Intel Xeon).", "search by a learned potential (OrbMol-v2) plus a model of solvation, 3 runs (3 to 9 atoms): 10 to 208 s each on 4 vCPUs (AMD EPYC, Intel Xeon)."]}